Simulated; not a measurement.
{"formula": "Tl3Pa2PuTe6", "space_group": "C2/m", "property": "band gap", "method": {"name": "HSE06, without phonons or spin–orbit coupling", "program": "dft", "known_error": "In our tests HSE06 left no gap in two magnets that are measured to have one of about 1 eV or more."}, "notes": ["The calculation keeps the crystal's symmetry, so it could miss a gap that needs orbitals or charges to order, or atoms to pair.", "The remaining notes are on the crystal's structure and ground state.", "Few compounds of Pa have been made, so a missing competing phase is likelier than usual.", "A partly filled 5f shell has several states in r²SCAN, and a calculation can end in one that is up to 0.1 eV per atom above the lowest, with another gap and another ranking of the magnetic orders. In our tests, r²SCAN's volumes for metals with moments on uranium, plutonium or americium ran from 6% too small to 15% too large.", "r²SCAN+rVV10 can choose the wrong magnetic order, or give one to a crystal that really has none."], "caution": "Some of these results are doubtful; see the notes after them.", "structure": {"cell": {"a": 7.578, "b": 13.142, "c": 8.7, "beta": 106.91}, "sites": [["Tl", "2a", 0, 0, 0], ["Tl", "4g", 0, 0.3357, 0], ["Pa", "4h", 0, 0.1677, 0.5], ["Pu", "2d", 0, 0.5, 0.5], ["Te", "4i", 0.2333, 0, 0.7203], ["Te", "8j", 0.2446, 0.3305, 0.7236]], "relaxed_in": "r²SCAN+rVV10", "starting_structure": "a calculated one from the Alexandria database"}, "values": {"band_gap_eV": 0.0}, "ground_state": {"method": "r²SCAN+rVV10", "program": "dft", "energy_above_hull_meV_per_atom": 27, "band_gap_eV": 0.06, "band_gap_with_spin_orbit_eV": 0.0, "magnetic_order": "antiferromagnetic", "kind_of_order_is_decided_in_this_method": false}, "notes_on_the_results": {"notes": ["The valence and conduction bands overlap, by at least 0.35 eV.", "HSE06's state is the lower of two that were found with the d or f orbitals filled differently, by 4 meV per atom.", "The remaining notes are on the crystal's structure and ground state.", "The ground state's moments on protactinium and plutonium are the spins alone, without the orbital moments that spin–orbit coupling brings. The real moments on protactinium and plutonium, and their order, may be quite different, and in many such metals they vanish.", "The magnetic order is undecided, since the lowest states are too close to rank with confidence."]}, "run_times": {"this_property": ["HSE06 single point with band energies, 2 runs (24 atoms, 12 k-points, bands at 8 k-points, spin-polarised): 18 to 50 min each on 32 vCPUs (AMD EPYC).", "PBEsol+U single point (24 atoms, 4 k-points, spin-polarised): 5.6 min on 16 vCPUs (Intel Xeon).", "PBEsol+U single point, 2 runs (24 atoms, 4 k-points, spin-polarised): 30 to 58 s each on 4 vCPUs (AMD EPYC).", "PBEsol+U search for the lowest filling of the orbitals (24 atoms, 4 k-points, spin-polarised, light settings): 99 s on 4 vCPUs (AMD EPYC).", "HSE06 single point with band energies, with its SCF unconverged, 4 runs (24 atoms, 12 k-points, bands at 8 k-points, spin-polarised): 3.6 to 31 min each on 32 vCPUs, summing to 43 min.", "Together these used 61 vCPU-hours."]}}